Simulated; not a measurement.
{"formula": "CsCu3Zn2V2O10Cl", "space_group": "C2", "property": "Bader charges", "method": {"name": "r²SCAN+U (U = 3 eV on Cu and 1 eV on V), with Bader's analysis of the density", "program": "our DFT code", "known_error": "In our tests on over 100 crystals, our DFT code's and VASP's mean charges of an element differed by 0.01 e in the median, and by about 0.3 e at most, in perchlorates, where our DFT code's match a calculation with all the electrons."}, "notes": ["Sites are numbered by element in the order of the structure's list, and are given only where an element's atoms differ by 0.05 e or more.", "A Bader charge is not an oxidation state: in a salt it's usually smaller, and in an alloy it also counts how the atoms share the space.", "Our own script averages the atoms' charges, and gives any maximum of the density on a bond between two like atoms of a non-metal or metalloid to those atoms.", "The remaining notes are on the crystal's structure and ground state.", "In our tests on ten oxides and oxychlorides of divalent Cu, the gap in r²SCAN with a U missed measured ones by 0.4 eV on average, and was from 1.0 too narrow to 0.4 too wide.", "r²SCAN+U can choose the wrong magnetic order, or give one to a crystal that really has none."], "values": {"mean_charges_e": {"Cs": 0.92, "Cu": 1.21, "Zn": 1.42, "V": 2.29, "O": -1.12, "Cl": -0.75}, "charges_of_unlike_sites_e": {"O1": -1.12, "O2": -1.18, "O3": -1.07, "O4": -1.12, "O5": -1.12}, "mean_basin_volumes_Å3": {"Cs": 41.3, "Cu": 10.7, "Zn": 10.2, "V": 7.4, "O": 15.3, "Cl": 35.3}}, "structure": {"cell": {"a": 10.939, "b": 6.402, "c": 8.48, "beta": 90.09}, "sites": [["Cs", "2a", 0, 0, 0], ["Cu", "2b", 0, 0.5259, 0.5], ["Cu", "4c", 0.2429, 0.7657, 0.4997], ["Zn", "4c", 0.1671, 0.5073, 0.2258], ["V", "4c", 0.1683, 0.5078, 0.8017], ["O", "4c", 0.0176, 0.5047, 0.7395], ["O", "4c", 0.1678, 0.5086, 0.4632], ["O", "4c", 0.1706, 0.5082, 0.9985], ["O", "4c", 0.2408, 0.7329, 0.7369], ["O", "4c", 0.2449, 0.2867, 0.7374], ["Cl", "2b", 0, 0.9528, 0.5]], "relaxed_in": "r²SCAN+U (U = 3 eV on Cu and 1 eV on V)", "starting_structure": "a calculated one from the Open Quantum Materials Database"}, "ground_state": {"method": "r²SCAN+U", "program": "our DFT code", "energy_above_hull_meV_per_atom": 11, "magnetic_order": "antiferromagnetic"}, "notes_on_the_results": {"notes": ["The remaining notes are on the crystal's structure and ground state.", "The crystal's relaxation began in space group P-3m1 with 19 atoms in the primitive cell, and didn't keep that symmetry."]}, "run_times": {"this_property": ["Our DFT code, r²SCAN+U single point with Bader charges (38 atoms, 72 k-points, spin-polarised): 4.0 min on 16 vCPUs (Intel Xeon)."]}}